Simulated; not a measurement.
{"formula": "La6IrGa2", "space_group": "Amm2", "property": "optical response and colour of a metal", "method": {"name": "r²SCAN", "program": "dft", "known_error": "In our tests on 21 metals, its reflectance near 633 nm missed the measured one by 4 percentage points in the median, but by 19 to 28 in copper, TiN and AuAl₂, and in an earlier test by 38 in VN."}, "notes": ["The spectrum is that of independent particles, without local fields or spin–orbit coupling. The free electrons' damping isn't calculated, but taken as 0.1 eV. The transitions between bands are smeared by 0.1 eV, and their lifetimes, which would smooth peaks and dips, are left out.", "A reflectance is a flat surface's at normal incidence, and the colour is that of its mirror reflection in daylight. They and ε are means over polarisations. The film is free-standing and has that mean ε, and the sunlight is AM1.5G. The sphere is far smaller than the wavelength, and a value for a range is a mean over photon energy.", "r²SCAN misplaces the f levels of La, so the transitions from or to them are unreliable.", "The lowest plasmon is taken as the first energy at which ε₁ rises through zero with an ε₂ under 2, or under 5 if that zero is sharp. The strongest peak of energy loss can lie far higher. Over 8 eV ε₁ often grazes zero, so the plasmon can be many eV wide, and another zero could have counted. Its energy hasn't been tested against measurement."], "structure": {"cell": {"a": 4.568, "b": 14.514, "c": 7.963}, "sites": [["La", "2a", 0, 0, 0], ["La", "2b", 0.5, 0, 0.3632], ["La", "4d", 0, 0.2103, 0.3857], ["La", "4e", 0.5, 0.1281, 0.7171], ["Ir", "2a", 0, 0, 0.6214], ["Ga", "4e", 0.5, 0.164, 0.0985]], "relaxed_in": "r²SCAN", "starting_structure": "a calculated one from the Alexandria database"}, "values": {"unscreened_plasma_energy_of_free_electrons_eV": 2.13, "least_unscreened_plasma_energy_over_polarisations_eV": 1.87, "polarisation_of_plasmon_and_onset": "along c", "lowest_plasmon_eV": 11.56, "interband_onset_eV": null, "reflectance_percent": {"450 nm": 52, "550 nm": 58, "633 nm": 60, "650 nm": 60}, "permittivity_at_633_nm": {"ε1": -5.9, "ε2": 22}, "interband_ε2": {"0.5 eV": 91, "0.75 eV": 63, "1 eV": 46, "1.25 eV": 38, "1.5 eV": 28, "2 eV": 21, "3 eV": 12, "5 eV": 6.7}, "plasmonic_quality_−ε1/ε2_at_633_nm": 0.27, "colour_CIELAB": {"L*": 81, "a*": 0, "b*": 5, "C*": 5}, "sunlight_absorbed_by_an_opaque_piece_percent": 38, "daylight_through_a_10_nm_film_percent": 24, "width_of_hyperbolic_range_eV": 0.0, "absorption_of_a_small_sphere_in_water_um2_per_um3": {"400 to 700 nm": 17, "700 to 1350 nm": 4.6}, "mean_interband_ε2_from_800_to_2500_nm": 50}, "ground_state": {"method": "r²SCAN", "program": "dft", "energy_above_hull_meV_per_atom": 29, "magnetic_order": "none"}, "notes_on_the_results": {"notes": ["The free electrons' plasma energy is 2.13 eV (2.2 along a, 1.9 along b and 2.3 along c). The plasmon is given for light polarised along c, where the crystal conducts best. That polarisation's ε₁ first rises through zero at 0.12 eV, but with an ε₂ of 353 that is too damped to count as a plasmon. The lowest zero that is sharp, or has little loss, is the plasmon at 11.56 eV.", "For light polarised along c, the ε₂ of the transitions between bands is already over 1 at 0.3 eV, the lowest energy that is looked at, so no onset is given. A clear window, in which it stays under 1 just above the plasmon, is looked for only where the plasmon lies under 5 eV.", "At 633 nm, depending on the polarisation, it reflects 55% along a, 61% along b and 64% along c, a contrast of 9 points.", "The absorption of a small sphere of it in water has no strong, clear peak between 0.5 and 5 eV, but rises to 79 μm² per μm³ by 5 eV. The sphere's plasmon needs ε₁ near −3.5 and a small ε₂.", "From 0.97 eV to 1.25 eV, ε₁ is negative for one polarisation and positive for another, and that is the widest of several such stretches. But to count as hyperbolic it has to be larger in size than ε₂ in both, and no such range is 0.05 eV wide. Within that stretch it comes nearest at 1.12 eV, where ε is −8.9 + 44i along a, 2.9 + 40i along b and −7.2 + 44i along c."]}, "run_times": {"this_property": ["r²SCAN single point with independent-particle optics (9 atoms, 224 k-points, 112-point k-mesh for the optics, 204 bands, k·p interpolation between the k-points): 2.2 min on 4 vCPUs (AMD EPYC)."]}}